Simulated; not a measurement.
{"formula": "Ag5Cu2F12", "space_group": "Cm", "property": "Bader charges", "method": {"name": "r²SCAN+U (U = 3 eV on Cu), with Bader's analysis of the density", "program": "our DFT code", "known_error": "In our tests on over 100 crystals, our DFT code's and VASP's mean charges of an element differed by 0.01 e in the median, and by about 0.3 e at most, in perchlorates, where our DFT code's match a calculation with all the electrons."}, "notes": ["Sites are numbered by element in the order of the structure's list, and are given only where an element's atoms differ by 0.05 e or more.", "A Bader charge is not an oxidation state: in a salt it's usually smaller, and in an alloy it also counts how the atoms share the space.", "Our own script averages the atoms' charges, and gives any maximum of the density on a bond between two like atoms of a non-metal or metalloid to those atoms.", "Electrons between the atoms, as in an electride, count as an atom's unless the density has a maximum there.", "The remaining notes are on the crystal's structure and ground state.", "r²SCAN+U can choose the wrong magnetic order, or give one to a crystal that really has none.", "With a U, an order of the d orbitals can distort a crystal far more than it really does."], "caution": "The crystal's structure or ground state is in some doubt; see the notes after the results.", "structure": {"cell": {"a": 12.241, "b": 6.148, "c": 7.079, "beta": 106.87}, "sites": [["Ag", "2a", 0, 0, 0], ["Ag", "2a", 0.0112, 0, 0.5531], ["Ag", "2a", 0.3162, 0, 0.6824], ["Ag", "2a", 0.6128, 0, 0.3611], ["Ag", "2a", 0.6254, 0, 0.8115], ["Cu", "4b", 0.3118, 0.2451, 0.1768], ["F", "2a", 0.3133, 0, 0.3835], ["F", "2a", 0.3182, 0, 0.9911], ["F", "2a", 0.8082, 0, 0.3499], ["F", "2a", 0.8138, 0, 0.9463], ["F", "4b", 0.1523, 0.252, 0.0839], ["F", "4b", 0.1768, 0.2345, 0.6049], ["F", "4b", 0.4567, 0.2317, 0.735], ["F", "4b", 0.4719, 0.264, 0.259]], "relaxed_in": "r²SCAN+U (U = 3 eV on Cu)", "starting_structure": "a calculated one from the Alexandria database"}, "values": {"mean_charges_e": {"Ag": 1.09, "Cu": 1.44, "F": -0.69}, "charges_of_unlike_sites_e": {"Ag1": 1.06, "Ag2": 0.98, "Ag3": 1.38, "Ag4": 0.99, "Ag5": 1.04, "F1": -0.69, "F2": -0.7, "F3": -0.72, "F4": -0.68, "F5": -0.72, "F6": -0.67, "F7": -0.67, "F8": -0.71}, "mean_basin_volumes_Å3": {"Ag": 16.4, "Cu": 8.6, "F": 13.0}}, "ground_state": {"method": "r²SCAN+U", "program": "our DFT code", "energy_above_hull_meV_per_atom": 42, "magnetic_order": "antiferromagnetic"}, "notes_on_the_results": {"notes": ["The remaining notes are on the crystal's structure and ground state.", "The crystal's relaxation began in space group C2/m with 19 atoms in the primitive cell, and didn't keep that symmetry.", "Started from a learned potential's guess instead, DFT relaxes the crystal into another form, with space group P-1 and 13.71 Å³ per atom, which is 9 meV per atom lower, and which the energy above the hull doesn't count.", "Against the structure on which the magnetic orders were first compared, the lowest one's relaxation shifts atoms by up to 0.22 Å.", "The crystal comes out as a metal with its U, which suits insulators: a U favours moments, and an order of charges or orbitals that would open a gap can be missed."]}, "run_times": {"this_property": ["Our DFT code, r²SCAN+U single point with Bader charges (38 atoms, 192 k-points, spin-polarised): 3.8 min on 16 vCPUs (AMD EPYC)."]}}